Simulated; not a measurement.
{"formula": "Sc2Rh", "space_group": "I4/mcm", "property": "electric field gradients and quadrupole couplings", "method": {"name": "r²SCAN", "program": "dft", "known_error": "In our tests on 74 crystals, none a known magnet or with a U, 83 quadrupole couplings lay typically 10% from the measured ones, but small ones can be far off, and in four salts with nearly degenerate d orbitals Fe's Mössbauer splittings were mostly 1.6 to 3 times too large."}, "notes": ["The gradients are for atoms at rest. Vzz is the tensor's principal value of largest size. A coupling is the size of eQVzz/h, for the isotope's tabulated quadrupole moment Q (Stone, IAEA, INDC(NDS)-0833, 2021).", "The gradients are those of the magnetic state, whose order, uneven filling of the orbitals or slight distortion can give a site a gradient or an asymmetry that the structure's symmetry forbids. Where it makes a site's atoms differ, the largest is given. An NQR line leaves out the hyperfine field of that order, which would split it."], "caution": "Some of these results are doubtful; see the notes after them.", "values": {"sites": {"Sc": {"Vzz_1e21_V_per_m2": -4.22, "asymmetry": 0.93, "Vzz_axis": "at right angles to c", "isotope": "45Sc", "quadrupole_coupling_size_MHz": 22.5, "highest_NQR_line_MHz": 4.36}, "Rh": {"Vzz_1e21_V_per_m2": -13.5, "asymmetry": 0.0}}}, "structure": {"cell": {"a": 6.412, "c": 5.835}, "sites": [["Sc", "8h", 0.1772, 0.6772, 0], ["Rh", "4a", 0, 0, 0.25]], "relaxed_in": "r²SCAN", "starting_structure": "a calculated one from the Alexandria database"}, "ground_state": {"method": "r²SCAN", "program": "dft", "energy_above_hull_meV_per_atom": 29, "magnetic_order": "ferromagnetic", "kind_of_order_is_decided_in_this_method": false}, "notes_on_the_results": {"notes": ["At Rh, a coarser mesh of k-points may change the gradient by up to a quarter, or by 0.04 × 10²¹ V/m² where it is small.", "Where the asymmetry is near 1, Vzz's sign and axis say little.", "The remaining notes are on the crystal's structure and ground state.", "The magnetic order is undecided, since the lowest states are too close to rank with confidence. DFT often gives a metal weak moments that the real one lacks, so this one's may not be real."]}, "run_times": {"this_property": ["r²SCAN single point with electric field gradients, 2 runs (6 atoms, spin-polarised): 30 s (1,536 k-points) and 46 s (15×15×15 k-mesh) on 16 vCPUs (AMD EPYC)."]}}